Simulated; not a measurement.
{"formula": "ScSnMoO6", "space_group": "P4_2nm", "property": "lattice thermal conductivity", "of": {"temperature_K": 300}, "method": {"name": "the phonons' Boltzmann equation with three-phonon, four-phonon and isotope scattering but none by spins, and wave-like tunnelling between branches, on forces from r²SCAN+U", "program": "The DFT code, phono3py 4.13 and FourPhonon 1.3, with our own scripts for the force constants", "known_error": "In our test of r²SCAN near 300 K on 44 crystals that are bonded in three dimensions, it lay typically 13% above single crystals' measured values and 50% above polycrystals', and one in ten was off by a factor of 2. None of those was a metal or a magnet, or held hydrogen."}, "notes": ["The conductivity is a mean over directions, for the perfect lattice as it is at 0 K, whether or not that survives to this temperature.", "The force constants were fitted to the forces in 78 randomly displaced supercells, with Born charges found by perturbation theory with PBEsol+U, on the crystal as relaxed in that, with a U of 4.38 eV on Mo.", "The forces are those of the antiferromagnetic state that was calculated, at 0 K. Heat that the spins carry is left out, and so is their scattering of phonons. That scattering would lower the lattice's part, above all where the spins are disordered. In our test at 300 K, MnF₂, MnO and MnTe, and NiO and Fe₂O₃ with a U, came out at 0.7 to 1.4 times their measured conductivities, but Cr₂O₃ at 3.4 times.", "The strongest bonds set the cubic forces' share, which says little of a loosely held atom.", "The carriers' medians are weighted by the heat that each mode carries, and that of the free path needn't be the product of the other two. These medians follow whichever modes still carry the heat, so more scattering can raise them.", "Branches are counted from the lowest at each wavevector.", "The phonons' mesh has 405 wavevectors, and a listed mode's share of the heat is that of all its equivalent wavevectors together. The modes nearest Γ also stand for the longer waves that the mesh misses, so their shares, and those of the lowest frequencies, depend on the mesh.", "Tunnelling between branches is in the conductivity, and is left out of the shares of the heat and of the medians.", "The crystal is taken as perfectly ordered, and any mixing of its elements on one kind of site, as in a solid solution, would usually lower the conductivity, and greatly if their masses differ widely.", "The heat capacity and the diffusivity too are the vibrations' alone.", "Wavevectors q are in the reciprocal axes of the conventional cell.", "The values leave out spin–orbit coupling.", "The remaining notes are on the crystal's structure and ground state.", "The gap in r²SCAN+U may be too narrow, but a U on Mo or W can also open a gap in a crystal that is really a metal.", "r²SCAN+U can choose the wrong magnetic order, or give one to a crystal that really has none.", "A U can give moments to a compound with one d electron that really has none, as it does the metal SrVO₃, and VO₂, whose ions really pair."], "values": {"conductivity_W_per_m_K": 13, "conductivity_by_axis_W_per_m_K": {"a": 13, "b": 13, "c": 13}, "isotopically_pure_conductivity_W_per_m_K": 14, "conductivity_in_100_nm_grains_W_per_m_K": 8.0, "conductivity_by_axis_within_one_100_nm_grain_W_per_m_K": {"a": 8.2, "b": 8.2, "c": 7.6}, "frequency_below_which_heat_is_carried_in_100_nm_grains_cm-1": {"50%": 105, "90%": 251}, "percent_of_heat_by_the_lowest_three_branches_in_100_nm_grains": 55, "lattice_thermal_diffusivity_mm2_per_s": 5.1, "isochoric_heat_capacity_MJ_per_m3_K": 2.64, "heat_carriers": {"median_free_path_nm": 56, "median_speed_km_per_s": 3.8, "median_lifetime_ps": 12, "percent_of_heat_capacity_that_carries_half_the_heat": 0.85}, "frequency_below_which_heat_is_carried_cm-1": {"50%": 81, "90%": 206}, "percent_of_heat_by_frequency_cm-1": {"0 to 50": 20, "50 to 100": 44, "100 to 150": 19, "150 to 200": 6, "200 to 250": 5, "250 to 300": 3, "over 300": 3}, "percent_of_heat_by_branch": {"1": 30, "2": 20, "3": 21, "4": 5, "5": 4, "6": 2, "7 to 54": 18}, "modes_that_carry_the_most_heat": [{"branch": 3, "at": "q = (1/9, 0, 0)", "equivalent_wavevectors": 4, "frequency_cm-1": 55, "speed_km_per_s": 6.8, "lifetime_ps": 37, "percent_of_heat": 5.0}, {"branch": 1, "at": "q = (1/9, 0, 0)", "equivalent_wavevectors": 4, "frequency_cm-1": 33, "speed_km_per_s": 4.1, "lifetime_ps": 100, "percent_of_heat": 4.9}, {"branch": 3, "at": "q = (1/9, 0, 1/5)", "equivalent_wavevectors": 8, "frequency_cm-1": 81, "speed_km_per_s": 7.6, "lifetime_ps": 18, "percent_of_heat": 4.9}, {"branch": 1, "at": "q = (1/9, 0, 1/5)", "equivalent_wavevectors": 8, "frequency_cm-1": 41, "speed_km_per_s": 3.8, "lifetime_ps": 61, "percent_of_heat": 4.0}, {"branch": 3, "at": "q = (0, 0, 1/5)", "equivalent_wavevectors": 2, "frequency_cm-1": 59, "speed_km_per_s": 8.3, "lifetime_ps": 46, "percent_of_heat": 3.9}, {"branch": 1, "at": "q = (2/9, 1/9, 0)", "equivalent_wavevectors": 8, "frequency_cm-1": 64, "speed_km_per_s": 6.3, "lifetime_ps": 17, "percent_of_heat": 2.5}, {"branch": 2, "at": "q = (1/9, 0, 1/5)", "equivalent_wavevectors": 8, "frequency_cm-1": 54, "speed_km_per_s": 5.1, "lifetime_ps": 20, "percent_of_heat": 2.4}, {"branch": 2, "at": "q = (1/9, 0, 0)", "equivalent_wavevectors": 4, "frequency_cm-1": 47, "speed_km_per_s": 5.8, "lifetime_ps": 22, "percent_of_heat": 2.1}], "heat_capacity_weighted_anharmonic_linewidth_percent_of_frequency": 1.6, "cubic_forces_at_classical_thermal_displacements_percent_of_harmonic": 14, "four_phonon_percent_of_heat_carrying_phonons_scattering": 4, "tunnelling_percent_of_conductivity": 4}, "structure": {"cell": {"a": 4.71, "c": 9.556}, "sites": [["Sc", "2a", 0, 0, 0], ["Sn", "2a", 0, 0, 0.3368], ["Mo", "2a", 0, 0, 0.6691], ["O", "4c", 0.1894, 0.1894, 0.5093], ["O", "4c", 0.1943, 0.1943, 0.8312], ["O", "4c", 0.2106, 0.2106, 0.1744]], "relaxed_in": "r²SCAN+U (U = 2.7 eV on Mo)", "starting_structure": "a calculated one from the Alexandria database"}, "ground_state": {"method": "r²SCAN+U", "program": "dft", "energy_above_hull_meV_per_atom": 28, "magnetic_order": "antiferromagnetic"}, "notes_on_the_results": {"notes": ["The conductivity would be 4% higher without four-phonon scattering, and unchanged in the relaxation-time approximation.", "Our own correction for the longest sound waves, which phono3py's mesh samples poorly, gives 15% of the conductivity.", "The grains' walls are taken to scatter every phonon. The conductivity in grains includes 0.57 W/(m K) of tunnelling, which was calculated again with the walls' scattering added to the modes' widths. The values by axis within one grain include tunnelling.", "Tunnelling isn't calculated again for the mean values without four-phonon scattering and with one isotope of each element, but is held at 0.56 W/(m K).", "By the fitted force constants, the lowest optical mode at Γ is 105 cm⁻¹, moving the atoms mostly perpendicular to c, with 66% of its kinetic energy on Sn and 25% on Mo; and the lowest mode of the waves that double the cell, at Z, is 64 cm⁻¹, moving the atoms mostly perpendicular to c, with 41% of its kinetic energy on Sn, 28% on Mo, 16% on Sc and 15% on O. A mode can be low because its atoms are heavy, so these shares needn't show which atom is held most loosely.", "A separate calculation of its harmonic spectrum, by frozen waves, found no imaginary mode at its own wavevectors."]}, "run_times": {"this_property": ["Drawing of randomly displaced supercells: 2 s on 4 vCPUs (AMD EPYC).", "r²SCAN+U single point, 82 runs (spin-polarised): from 15 s (54 atoms, 2×2×2 k-mesh) to 91 s (90 atoms, 2×2×2 k-mesh) on 16 vCPUs, summing to 44 min.", "PBEsol+U single point, 5 runs (18 atoms, spin-polarised): from 15 s (32 k-points, light settings) to 40 s (192 k-points) on 4 vCPUs, summing to 1.8 min.", "PBEsol+U search for the lowest filling of the orbitals, 2 runs (18 atoms, 18 k-points, spin-polarised, light settings): 12 to 59 s each on 4 vCPUs (Intel Xeon).", "PBEsol+U relaxation (18 atoms, 75 k-points, spin-polarised, 6 steps): 14 s on 16 vCPUs (AMD EPYC).", "PBEsol+U single point with band energies, 2 runs (18 atoms, 192 k-points, spin-polarised): 17 s (bands at 23 k-points) and 18 s (bands at 87 k-points) on 16 vCPUs (AMD EPYC).", "PBEsol+U DFPT permittivity and Born charges with their ground state (18 atoms, 64 k-points, further k-points of its own for the field's response, spin-polarised): 42 s on 16 vCPUs (AMD EPYC).", "phono3py and FourPhonon, phonon Boltzmann transport with three-phonon scattering and randomly sampled four-phonon processes, after a fit of force constants to given forces (18 atoms, 405 three-phonon q-points): 2.6 min on 16 vCPUs (AMD EPYC).", "Together these used 13 vCPU-hours."]}}